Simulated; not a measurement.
{"material": "monolayer α-In₂Se₃ (octahedral In down) on In(101)", "family": "contacts to monolayer semiconductors", "design": {"channel": "octa-down-In2Se3", "contact": "In", "face": null}, "system": "monolayer α-In₂Se₃ (octahedral In down) on In(101)", "channel": "α-In₂Se₃ (octahedral In down)", "contact": "In", "contact_structure": "body-centred tetragonal", "contact_face": "(101)", "method": "One unstrained sheet on a slab of the contact, relaxed in r²SCAN+rVV10 by our DFT code, with 0.1 eV of Gaussian smearing, from a structure that the learned potential PET-MAD had chosen and relaxed. The Fermi level and the electrostatic potential are from r²SCAN+rVV10 single points in our DFT code. The work of separation is from r²SCAN+rVV10 single points on the whole and its two parts, in our DFT code. The free sheet's HSE06 band edges, from our DFT code, with corrections for spin–orbit coupling and the k-mesh from r²SCAN+rVV10 in VASP 6.6.1 (our patched build), are placed by the electrostatic potential at the sheet's innermost atoms. The values are the cells' weighted mean. The sheet can shift the work function even of this contact's underside, so that is taken from a single point on each bare slab, with the contact's atoms left in place, in r²SCAN+rVV10 in our DFT code. The change in the vacuum level is counted from that bare underside too, so it includes any change that the sheet makes by moving the contact's top atoms.", "check_against_measurements": {"summary": "Against published spectra of 18 monolayers on clean conductors (such as those of Bruix et al.), hole barriers were 0.20 eV off (root mean square, and 0.64 at worst), and the change from one channel to another 0.13 eV off, while three monolayer transistors' electron barriers (Xing et al. and Liu et al.) were 0.16 to 0.63 eV under the calculated ones. The change from one contact to another is much less sure: in those spectra it was 0.23 eV off, no better than predicting no change (0.20), and in devices, mostly of thicker flakes that were calculated as one sheet, it was 0.34 eV off against 0.42, a gain that rests on one laboratory's series, with only 5 of 14 large calculated changes measured at half their size or more. One more measured contact gave no result, as its relaxation didn't settle. A later comparison, with one spectrum each of MoSSe, WSSe, PtTe₂, phosphorene, arsenene and PbI₂ (such as that of Sakano et al.), was worse: their hole barriers were 0.38 eV off (0.73 for phosphorene), and a change of channel 0.41 eV, against 0.73 for predicting none. Beyond those, only the dichalcogenides of Mo and W, PtSe₂, InSe and GaSe were compared. The other properties, the metallic compounds and most of the other contacts weren't.", "properties": {"electron barrier": {"bar": "missed, with an error of 0.23 eV in a change of contact in spectra, against 0.20 for predicting no change, though it met the bar in devices and, over all the spectra, for a change of channel", "least_change_taken_as_resolved": "0.45 eV"}, "hole barrier": {"bar": "missed, with an error of 0.23 eV in a change of contact in spectra, against 0.20 for predicting no change, though it met the bar in devices and, over all the spectra, for a change of channel", "least_change_taken_as_resolved": "0.45 eV"}}, "failed": {"a barrier's change between two contacts, against spectra": "an error in a change of 0.23 eV, against a bar of 0.40 and 0.20 for predicting no change, though it beat that against devices"}}, "limits": "This is an ideal, clean and static contact to an undoped sheet, unlike a metal that is evaporated straight onto one. The free sheet's edges are moved rigidly, which leaves out the contact's screening of the gap and the mixing of their states. Barriers read from transistors can be far lower. Only pure Fe, Co and Ni have spin, and no charge density wave is looked for, though a contact's free top layer can relax into one. A thin slab's work function and the change in its vacuum level swing with its thickness, and the sheet can settle differently on each slab. Here the two slabs' changes are 0.15 eV apart (3.8% of the work function).", "notes": ["its edges are moved with the potential at its middle, so once carriers enter a band that lies on one side, the barriers can be off by about 0.3 eV"], "definitions": "The electron barrier is the sheet's conduction edge less the Fermi level, and the hole barrier the Fermi level less its valence edge. The spacing is between the two facing planes of atoms. The work of separation parts the two without letting either relax.", "free_sheet": {"structure": "α", "lattice_A": [4.028, 4.028], "ionisation_energy_eV": 6.893, "electron_affinity_eV": 5.355}, "values": {"electron_barrier_eV": null, "hole_barrier_eV": null, "work_function_of_slab_underside_eV": 3.936, "vacuum_level_change_on_adding_sheet_eV": -0.119, "rigid_work_of_separation_J_per_m2": 0.532, "spacing_between_outer_planes_A": 2.941}, "cells": [{"contact_thickness": "4 planes", "contact_strains": [0.044, -0.0205], "area_A2": 126.45, "weight": 0.5, "values": {"electron_barrier_eV": null, "hole_barrier_eV": null, "work_function_of_slab_underside_eV": 3.858, "vacuum_level_change_on_adding_sheet_eV": -0.044, "rigid_work_of_separation_J_per_m2": 0.496, "spacing_between_outer_planes_A": 2.982}, "largest_force_eV_per_A": 0.026, "structure_from_learned_potential": {"cell_A": [[12.083, 0.0, 0.0], [-6.042, 10.465, 0.0], [0.0, 0.0, 31.791]], "symbols": ["Se", "In", "Se", "In", "Se", "Se", "In", "Se", "In", "Se", "Se", "In", "Se", "In", "Se", "Se", "In", "Se", "In", "Se", "Se", "In", "Se", "In", "Se", "Se", "In", "Se", "In", "Se", "Se", "In", "Se", "In", "Se", "Se", "In", "Se", "In", "Se", "Se", "In", "Se", "In", "Se", "In", "In", "In", "In", "In", "In", "In", "In", "In", "In", "In", "In", "In", "In", "In", "In", "In", "In", "In", "In", "In", "In", "In", "In", "In", "In", "In", "In", "In", "In", "In", "In", "In", "In", "In", "In", "In", "In", "In", "In", "In", "In", "In", "In", "In", "In", "In", "In", "In", "In", "In", "In"], "positions_A": [[0.912, 9.79, 24.778], [0.914, 12.114, 23.547], [0.913, 12.117, 21.008], [2.929, 10.943, 19.385], [0.915, 9.789, 17.987], [-1.098, 13.272, 24.78], [-1.101, 15.602, 23.566], [-1.103, 15.615, 21.026], [0.885, 14.445, 19.383], [-1.113, 13.28, 17.988], [-3.114, 16.763, 24.79], [-3.114, 19.089, 23.565], [-3.105, 19.096, 21.024], [-1.099, 17.934, 19.381], [-3.127, 16.766, 18.0], [4.941, 9.789, 24.79], [4.942, 12.114, 23.563], [4.949, 12.104, 21.025], [6.961, 10.924, 19.393], [4.949, 9.795, 17.986], [2.926, 13.274, 24.782], [2.928, 15.601, 23.562], [2.912, 15.6, 21.025], [4.935, 14.436, 19.434], [2.939, 13.278, 18.024], [0.916, 16.761, 24.791], [0.913, 19.089, 23.572], [0.909, 19.085, 21.03], [2.908, 17.929, 19.397], [0.91, 16.757, 17.986], [8.974, 9.789, 24.783], [8.968, 12.113, 23.554], [8.971, 12.112, 21.016], [10.982, 10.947, 19.375], [8.968, 9.778, 17.989], [6.958, 13.275, 24.785], [6.954, 15.601, 23.564], [6.958, 15.614, 21.028], [8.979, 14.446, 19.407], [6.954, 13.285, 18.043], [4.942, 16.765, 24.785], [4.941, 19.088, 23.553], [4.938, 19.091, 21.015], [6.97, 17.948, 19.398], [4.937, 16.753, 18.041], [-3.737, 8.238, 14.977], [-1.395, 5.809, 15.089], [-0.497, 9.019, 14.982], [-0.054, 0.208, 14.978], [0.896, 3.379, 15.092], [1.83, 6.578, 15.016], [2.74, 9.831, 14.977], [3.226, 0.987, 14.99], [4.167, 4.184, 15.007], [5.082, 7.422, 14.927], [6.487, 1.777, 14.989], [7.442, 5.006, 14.988], [9.721, 2.606, 15.069], [-3.309, 6.396, 12.284], [-0.985, 3.981, 12.284], [-0.056, 7.201, 12.284], [6.451, 8.811, 12.284], [1.339, 1.566, 12.284], [2.268, 4.786, 12.284], [3.198, 8.006, 12.284], [-2.379, 9.616, 12.284], [4.592, 2.371, 12.284], [5.521, 5.591, 12.284], [0.874, 10.421, 12.284], [7.845, 3.176, 12.284], [10.169, 0.762, 12.284], [9.184, 4.743, 9.684], [-0.576, 2.328, 9.684], [0.354, 5.548, 9.684], [6.86, 7.158, 9.684], [-4.294, 10.378, 9.684], [2.677, 3.133, 9.684], [3.607, 6.353, 9.684], [-1.97, 7.963, 9.684], [5.001, 0.718, 9.684], [5.93, 3.938, 9.684], [1.283, 8.768, 9.684], [8.254, 1.523, 9.684], [4.536, 9.573, 9.684], [9.593, 3.089, 7.0], [-0.167, 0.674, 7.0], [0.763, 3.894, 7.0], [7.269, 5.504, 7.0], [-3.885, 8.724, 7.0], [3.086, 1.48, 7.0], [4.016, 4.699, 7.0], [-1.561, 6.309, 7.0], [-0.632, 9.529, 7.0], [6.34, 2.284, 7.0], [1.692, 7.114, 7.0], [2.622, 10.334, 7.0], [4.945, 7.919, 7.0]]}, "structure_after_dft": {"cell_A": [[12.083, 0.0, 0.0], [-6.042, 10.465, 0.0], [0.0, 0.0, 31.791]], "symbols": ["Se", "In", "Se", "In", "Se", "Se", "In", "Se", "In", "Se", "Se", "In", "Se", "In", "Se", "Se", "In", "Se", "In", "Se", "Se", "In", "Se", "In", "Se", "Se", "In", "Se", "In", "Se", "Se", "In", "Se", "In", "Se", "Se", "In", "Se", "In", "Se", "Se", "In", "Se", "In", "Se", "In", "In", "In", "In", "In", "In", "In", "In", "In", "In", "In", "In", "In", "In", "In", "In", "In", "In", "In", "In", "In", "In", "In", "In", "In", "In", "In", "In", "In", "In", "In", "In", "In", "In", "In", "In", "In", "In", "In", "In", "In", "In", "In", "In", "In", "In", "In", "In", "In", "In", "In", "In"], "positions_A": [[0.915, 9.793, 24.789], [0.91, 12.118, 23.56], [0.911, 12.115, 21.017], [2.931, 10.951, 19.389], [0.923, 9.793, 17.986], [-1.104, 13.275, 24.79], [-1.099, 15.599, 23.564], [-1.114, 15.617, 21.022], [0.88, 14.44, 19.391], [-1.118, 13.28, 17.985], [-3.11, 16.765, 24.791], [-3.118, 19.09, 23.565], [-3.095, 19.098, 21.022], [-1.101, 17.932, 19.354], [-3.137, 16.766, 17.998], [4.94, 9.787, 24.789], [4.933, 12.118, 23.576], [4.953, 12.101, 21.035], [6.972, 10.921, 19.398], [4.954, 9.804, 17.986], [2.92, 13.281, 24.796], [2.931, 15.608, 23.574], [2.909, 15.598, 21.034], [4.936, 14.435, 19.444], [2.934, 13.284, 18.026], [0.911, 16.769, 24.788], [0.915, 19.096, 23.564], [0.909, 19.071, 21.022], [2.916, 17.924, 19.388], [0.915, 16.749, 17.985], [8.972, 9.786, 24.789], [8.965, 12.112, 23.565], [8.97, 12.106, 21.024], [10.986, 10.948, 19.369], [8.975, 9.775, 17.983], [6.953, 13.271, 24.799], [6.956, 15.597, 23.58], [6.958, 15.613, 21.04], [8.971, 14.44, 19.403], [6.948, 13.279, 18.038], [4.945, 16.77, 24.798], [4.946, 19.092, 23.562], [4.938, 19.088, 21.02], [6.969, 17.954, 19.408], [4.945, 16.75, 18.039], [-3.807, 8.253, 14.994], [-1.477, 5.795, 15.086], [-0.587, 9.019, 15.005], [-0.023, 0.226, 15.013], [0.919, 3.477, 15.09], [1.774, 6.644, 15.042], [2.736, 9.78, 15.0], [3.218, 1.074, 14.994], [4.21, 4.273, 15.009], [5.083, 7.434, 14.949], [6.512, 1.748, 14.994], [7.456, 4.961, 15.018], [9.771, 2.53, 15.078], [-3.309, 6.396, 12.296], [-0.985, 3.981, 12.296], [-0.056, 7.201, 12.296], [6.451, 8.811, 12.296], [1.339, 1.566, 12.296], [2.268, 4.786, 12.296], [3.198, 8.006, 12.296], [-2.379, 9.616, 12.296], [4.592, 2.371, 12.296], [5.521, 5.591, 12.296], [0.874, 10.421, 12.296], [7.845, 3.176, 12.296], [10.169, 0.762, 12.296], [9.184, 4.743, 9.66], [-0.576, 2.328, 9.66], [0.354, 5.548, 9.66], [6.86, 7.158, 9.66], [-4.294, 10.378, 9.66], [2.677, 3.133, 9.66], [3.607, 6.353, 9.66], [-1.97, 7.963, 9.66], [5.001, 0.718, 9.66], [5.93, 3.938, 9.66], [1.283, 8.768, 9.66], [8.254, 1.523, 9.66], [4.536, 9.573, 9.66], [9.593, 3.089, 6.992], [-0.167, 0.674, 6.992], [0.763, 3.894, 6.992], [7.269, 5.504, 6.992], [-3.885, 8.724, 6.992], [3.086, 1.48, 6.992], [4.016, 4.699, 6.992], [-1.561, 6.309, 6.992], [-0.632, 9.529, 6.992], [6.34, 2.284, 6.992], [1.692, 7.114, 6.992], [2.622, 10.334, 6.992], [4.945, 7.919, 6.992]]}}, {"contact_thickness": "5 planes", "contact_strains": [0.044, -0.0205], "area_A2": 126.45, "weight": 0.5, "values": {"electron_barrier_eV": null, "hole_barrier_eV": null, "work_function_of_slab_underside_eV": 4.014, "vacuum_level_change_on_adding_sheet_eV": -0.194, "rigid_work_of_separation_J_per_m2": 0.568, "spacing_between_outer_planes_A": 2.901}, "largest_force_eV_per_A": 0.012, "structure_from_learned_potential": {"cell_A": [[12.083, 0.0, 0.0], [-6.042, 10.465, 0.0], [0.0, 0.0, 34.451]], "symbols": ["Se", "In", "Se", "In", "Se", "Se", "In", "Se", "In", "Se", "Se", "In", "Se", "In", "Se", "Se", "In", "Se", "In", "Se", "Se", "In", "Se", "In", "Se", "Se", "In", "Se", "In", "Se", "Se", "In", "Se", "In", "Se", "Se", "In", "Se", "In", "Se", "Se", "In", "Se", "In", "Se", "In", "In", "In", "In", "In", "In", "In", "In", "In", "In", "In", "In", "In", "In", "In", "In", "In", "In", "In", "In", "In", "In", "In", "In", "In", "In", "In", "In", "In", "In", "In", "In", "In", "In", "In", "In", "In", "In", "In", "In", "In", "In", "In", "In", "In", "In", "In", "In", "In", "In", "In", "In", "In", "In", "In", "In", "In", "In", "In", "In", "In", "In", "In", "In", "In"], "positions_A": [[5.118, 4.01, 27.448], [5.118, 6.334, 26.221], [5.126, 6.344, 23.68], [7.139, 5.182, 22.042], [5.103, 4.012, 20.67], [3.103, 7.501, 27.434], [3.104, 9.824, 26.202], [3.104, 9.827, 23.662], [5.12, 8.657, 22.037], [3.104, 7.495, 20.645], [1.094, 10.982, 27.437], [1.089, 13.312, 26.224], [1.09, 13.326, 23.684], [3.079, 12.155, 22.037], [1.075, 10.992, 20.649], [9.147, 4.006, 27.451], [9.145, 6.334, 26.233], [9.143, 6.332, 23.692], [11.137, 5.172, 22.056], [9.14, 4.004, 20.641], [7.131, 7.499, 27.449], [7.132, 9.824, 26.222], [7.139, 9.812, 23.684], [9.154, 8.634, 22.054], [7.143, 7.505, 20.644], [5.116, 10.983, 27.439], [5.117, 13.312, 26.223], [5.101, 13.31, 23.685], [7.119, 12.144, 22.095], [5.131, 10.988, 20.672], [13.174, 4.011, 27.444], [13.173, 6.334, 26.213], [13.167, 6.335, 23.675], [15.198, 5.194, 22.062], [13.171, 3.994, 20.702], [11.165, 7.498, 27.444], [11.158, 9.823, 26.216], [11.164, 9.82, 23.678], [13.173, 8.653, 22.033], [11.16, 7.488, 20.647], [9.148, 10.984, 27.445], [9.145, 13.311, 26.225], [9.147, 13.321, 23.69], [11.172, 12.153, 22.073], [9.147, 10.996, 20.708], [-3.791, 8.276, 17.64], [-1.426, 5.845, 17.631], [-0.504, 9.059, 17.66], [-0.048, 0.217, 17.722], [0.928, 3.426, 17.761], [1.824, 6.623, 17.651], [2.756, 9.847, 17.648], [3.207, 0.991, 17.762], [4.161, 4.187, 17.71], [5.053, 7.435, 17.642], [6.48, 1.788, 17.679], [7.398, 5.018, 17.592], [9.755, 2.607, 17.644], [-3.309, 6.396, 14.938], [-0.985, 3.981, 14.938], [-0.056, 7.201, 14.938], [6.451, 8.811, 14.938], [1.339, 1.566, 14.938], [2.268, 4.786, 14.938], [3.198, 8.006, 14.938], [-2.379, 9.616, 14.938], [4.592, 2.371, 14.938], [5.521, 5.591, 14.938], [0.874, 10.421, 14.938], [7.845, 3.176, 14.938], [10.169, 0.762, 14.938], [9.184, 4.743, 12.302], [-0.576, 2.328, 12.302], [0.354, 5.548, 12.302], [6.86, 7.158, 12.302], [-4.294, 10.378, 12.302], [2.677, 3.133, 12.302], [3.607, 6.353, 12.302], [-1.97, 7.963, 12.302], [5.001, 0.718, 12.302], [5.93, 3.938, 12.302], [1.283, 8.768, 12.302], [8.254, 1.523, 12.302], [4.536, 9.573, 12.302], [9.593, 3.089, 9.694], [-0.167, 0.674, 9.694], [0.763, 3.894, 9.694], [7.269, 5.504, 9.694], [-3.885, 8.724, 9.694], [3.086, 1.48, 9.694], [4.016, 4.699, 9.694], [-1.561, 6.309, 9.694], [-0.632, 9.529, 9.694], [6.34, 2.284, 9.694], [1.692, 7.114, 9.694], [2.622, 10.334, 9.694], [4.945, 7.919, 9.694], [10.002, 1.436, 7.0], [6.284, 9.486, 7.0], [1.172, 2.241, 7.0], [7.678, 3.851, 7.0], [-3.476, 7.071, 7.0], [-2.546, 10.291, 7.0], [4.425, 3.046, 7.0], [-1.152, 4.656, 7.0], [-0.222, 7.876, 7.0], [6.749, 0.631, 7.0], [2.101, 5.461, 7.0], [3.031, 8.681, 7.0], [5.354, 6.266, 7.0]]}, "structure_after_dft": {"cell_A": [[12.083, 0.0, 0.0], [-6.042, 10.465, 0.0], [0.0, 0.0, 34.451]], "symbols": ["Se", "In", "Se", "In", "Se", "Se", "In", "Se", "In", "Se", "Se", "In", "Se", "In", "Se", "Se", "In", "Se", "In", "Se", "Se", "In", "Se", "In", "Se", "Se", "In", "Se", "In", "Se", "Se", "In", "Se", "In", "Se", "Se", "In", "Se", "In", "Se", "Se", "In", "Se", "In", "Se", "In", "In", "In", "In", "In", "In", "In", "In", "In", "In", "In", "In", "In", "In", "In", "In", "In", "In", "In", "In", "In", "In", "In", "In", "In", "In", "In", "In", "In", "In", "In", "In", "In", "In", "In", "In", "In", "In", "In", "In", "In", "In", "In", "In", "In", "In", "In", "In", "In", "In", "In", "In", "In", "In", "In", "In", "In", "In", "In", "In", "In", "In", "In", "In", "In"], "positions_A": [[5.123, 4.013, 27.422], [5.107, 6.339, 26.192], [5.144, 6.346, 23.649], [7.149, 5.182, 21.994], [5.113, 4.004, 20.625], [3.1, 7.512, 27.416], [3.103, 9.833, 26.176], [3.099, 9.825, 23.634], [5.121, 8.665, 22.009], [3.119, 7.487, 20.585], [1.088, 10.986, 27.416], [1.094, 13.312, 26.194], [1.083, 13.325, 23.652], [3.076, 12.156, 22.008], [1.075, 10.987, 20.595], [9.144, 4.023, 27.415], [9.138, 6.352, 26.195], [9.155, 6.317, 23.652], [11.154, 5.161, 22.009], [9.15, 4.001, 20.583], [7.12, 7.51, 27.416], [7.121, 9.838, 26.198], [7.144, 9.81, 23.657], [9.162, 8.625, 22.025], [7.145, 7.512, 20.593], [5.108, 11.002, 27.418], [5.124, 13.33, 26.198], [5.099, 13.306, 23.656], [7.121, 12.144, 22.069], [5.126, 10.996, 20.628], [13.177, 4.028, 27.423], [13.172, 6.352, 26.185], [13.178, 6.322, 23.642], [15.214, 5.192, 22.038], [13.19, 3.991, 20.653], [11.157, 7.509, 27.415], [11.153, 9.835, 26.188], [11.17, 9.803, 23.647], [13.184, 8.641, 21.988], [11.165, 7.482, 20.588], [9.14, 10.992, 27.424], [9.146, 13.32, 26.206], [9.152, 13.313, 23.666], [11.173, 12.141, 22.044], [9.143, 10.986, 20.67], [-3.797, 8.177, 17.715], [-1.454, 5.784, 17.68], [-0.519, 8.992, 17.701], [-0.048, 0.117, 17.743], [0.892, 3.343, 17.752], [1.802, 6.548, 17.712], [2.758, 9.768, 17.68], [3.21, 0.916, 17.758], [4.154, 4.111, 17.742], [5.052, 7.33, 17.697], [6.501, 1.73, 17.721], [7.402, 4.953, 17.662], [9.744, 2.552, 17.694], [-3.309, 6.396, 14.95], [-0.985, 3.981, 14.95], [-0.056, 7.201, 14.95], [6.451, 8.811, 14.95], [1.339, 1.566, 14.95], [2.268, 4.786, 14.95], [3.198, 8.006, 14.95], [-2.379, 9.616, 14.95], [4.592, 2.371, 14.95], [5.521, 5.591, 14.95], [0.874, 10.421, 14.95], [7.845, 3.176, 14.95], [10.169, 0.762, 14.95], [9.184, 4.743, 12.316], [-0.576, 2.328, 12.316], [0.354, 5.548, 12.316], [6.86, 7.158, 12.316], [-4.294, 10.378, 12.316], [2.677, 3.133, 12.316], [3.607, 6.353, 12.316], [-1.97, 7.963, 12.316], [5.001, 0.718, 12.316], [5.93, 3.938, 12.316], [1.283, 8.768, 12.316], [8.254, 1.523, 12.316], [4.536, 9.573, 12.316], [9.593, 3.089, 9.711], [-0.167, 0.674, 9.711], [0.763, 3.894, 9.711], [7.269, 5.504, 9.711], [-3.885, 8.724, 9.711], [3.086, 1.48, 9.711], [4.016, 4.699, 9.711], [-1.561, 6.309, 9.711], [-0.632, 9.529, 9.711], [6.34, 2.284, 9.711], [1.692, 7.114, 9.711], [2.622, 10.334, 9.711], [4.945, 7.919, 9.711], [10.002, 1.436, 7.042], [6.284, 9.486, 7.042], [1.172, 2.241, 7.042], [7.678, 3.851, 7.042], [-3.476, 7.071, 7.042], [-2.546, 10.291, 7.042], [4.425, 3.046, 7.042], [-1.152, 4.656, 7.042], [-0.222, 7.876, 7.042], [6.749, 0.631, 7.042], [2.101, 5.461, 7.042], [3.031, 8.681, 7.042], [5.354, 6.266, 7.042]]}}], "notes_on_the_results": {"why_null": "Values of electron_barrier_eV and hole_barrier_eV that aren't known to be sound are left out.", "notes": ["the sheet is polar, so its ionisation energy and affinity are those of the side that faces the contact; on the free sheet's far side the vacuum level differs from that side's by −1.36 eV, in r²SCAN+rVV10"]}, "run_times": ["starting structure from the learned potential PET-MAD, 2 runs (97 to 110 atoms): 29 to 31 s each on 16 vCPUs (AMD EPYC).", "r²SCAN+rVV10 relaxation in our DFT code, 2 runs (97 to 110 atoms): 166 to 393 s each on 60 vCPUs (AMD EPYC).", "r²SCAN+rVV10 single point in our DFT code, 2 runs (97 to 110 atoms): 147 to 219 s each on 60 vCPUs (AMD EPYC).", "r²SCAN+rVV10 single points on the whole and its two parts in our DFT code, 2 runs (97 to 110 atoms): 160 to 274 s each on 60 vCPUs (AMD EPYC).", "single point in r²SCAN+rVV10, in our DFT code, 2 runs (52 to 65 atoms): 72 to 161 s each on 16 vCPUs (AMD EPYC, Intel Xeon)."]}